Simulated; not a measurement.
{"formula": "Li2GaVO4", "space_group": "P-1", "property": "relaxed structure and formation energy", "method": {"name": "r²SCAN+U (U = 1 eV on V)", "program": "dft", "known_error": "On oxides and halides with a U in our tests, it missed measured formation enthalpies by 0.03 eV per atom and volumes by 1% on average. Its competing phases and elements may have used any of our builds. Put on one zero, their energies agreed within 0.13 meV per atom in nine of ten, but about one magnetic run in fifty ended in another state."}, "notes": ["A learned potential took the relaxation's first steps, and DFT finished it. No distortion of lower symmetry was looked for, except any that an order of spins or orbitals brings, so the crystal may be unstable against one.", "The hull is built from a list of measured and predicted phases of these elements, in the same method. Most of those were relaxed by a learned potential and then loosely by DFT, which in a few left the potential's cell as it was.", "The energies of the metals with a U, and of O₂, F₂ and Cl₂, each have a shift that is fitted to measured formation enthalpies.", "A label such as Li1 counts that element's sites, in the structure's order.", "The formation energy is relative to bcc Li, α-Ga, V's fitted energy and O₂'s fitted energy.", "Its gap is called direct or indirect in the zone of the magnetic cell, which is twice as large as the crystal's primitive cell and folds its bands.", "In our tests on oxides, the gap in r²SCAN with a U missed measured ones by 0.5 eV on average, and was about as often too wide as too narrow.", "r²SCAN+U can choose the wrong magnetic order, or give one to a crystal that really has none."], "caution": "Some of these results are doubtful; see the notes after them.", "structure": {"cell": {"a": 5.075, "b": 5.9, "c": 7.711, "alpha": 79.44, "beta": 71.3, "gamma": 89.74}, "sites": [["Li", "2i", 0.5004, 0.0807, 0.6679], ["Li", "2i", 0.4971, 0.2424, 0.0052], ["Li", "2i", 0.4991, 0.5919, 0.6667], ["Ga", "1a", 0, 0, 0], ["Ga", "2i", -0.003, 0.1619, 0.3334], ["V", "1c", 0, 0.5, 0], ["V", "2i", 0.0009, 0.6628, 0.3342], ["O", "2i", 0.2238, 0.1225, 0.5039], ["O", "2i", 0.2257, 0.9566, 0.1709], ["O", "2i", 0.2248, 0.2895, 0.841], ["O", "2i", 0.228, 0.7989, 0.8361], ["O", "2i", 0.225, 0.4491, 0.1739], ["O", "2i", 0.23, 0.6274, 0.5065]], "relaxed_in": "r²SCAN+U (U = 1 eV on V)", "before_relaxation": {"source": "a calculated one from the Materials Project", "space_group": "P-1", "cell": {"a": 5.063, "b": 5.901, "c": 7.688, "alpha": 79.21, "beta": 71.46, "gamma": 89.95}, "sites": [["Li", "2i", 0.4975, 0.0821, 0.6665], ["Li", "2i", 0.4981, 0.2455, 0.0034], ["Li", "2i", 0.4994, 0.5931, 0.6691], ["Ga", "1a", 0, 0, 0], ["Ga", "2i", 0.0002, 0.1602, 0.3329], ["V", "1c", 0, 0.5, 0], ["V", "2i", 0.0004, 0.6592, 0.3344], ["O", "2i", 0.2265, 0.1226, 0.5032], ["O", "2i", 0.2264, 0.953, 0.1716], ["O", "2i", 0.2275, 0.2914, 0.8398], ["O", "2i", 0.228, 0.8002, 0.836], ["O", "2i", 0.2305, 0.4467, 0.1725], ["O", "2i", 0.2301, 0.6264, 0.5063]]}}, "values": {"formation_energy_eV_per_atom": -2.353, "energy_above_hull_meV_per_atom": 33, "band_gap_eV": 1.45, "gap_is_direct": false, "least_direct_gap_eV": 1.52, "density_g_per_cm3": 4.61, "volume_Å3_per_atom": 8.94, "magnetic_order": "antiferromagnetic", "kind_of_order_is_decided_in_this_method": true, "net_moment_μB_per_formula_unit": 0.0, "dimensions_of_bonding": 3, "is_polar": false, "nearest_neighbours_Å": {"Ga–O": 1.98, "V–O": 2.0, "Li–O": 2.1}, "neighbours": {"Li1, Li2 and Li3": "6 O at 2.10 to 2.25 Å [LiO₆ octahedron, angles 85 to 95°]", "Ga1 and Ga2": "6 O at 1.98 to 2.02 Å [GaO₆ octahedron, angles 86 to 94°]", "V1 and V2": "6 O at 2.00 to 2.08 Å [VO₆ octahedron, angles 85 to 95°]", "O1, O2 and O4": "2 Ga at 1.98 to 2.00 Å, 1 V at 2.03 to 2.08 Å and 3 Li at 2.11 to 2.16 Å", "O3, O5 and O6": "2 V at 2.00 to 2.03 Å, 1 Ga at 2.01 to 2.02 Å and 3 Li at 2.10 to 2.25 Å"}, "shortest_distances_of_other_pairs_Å": {"Li–Li": 2.87, "Ga–Ga": 2.9, "V–V": 2.9, "Li–Ga": 2.9, "Ga–V": 2.94, "Li–V": 2.94}, "lowest_mixture_of_other_formulas": [{"formula": "LiGaO2", "space_group": "Pna2_1", "share_of_atoms": 0.5, "formation_energy_eV_per_atom": -2.291, "structure_is_from": "the Materials Project"}, {"formula": "LiVO2", "space_group": "R-3m", "share_of_atoms": 0.5, "formation_energy_eV_per_atom": -2.481, "structure_is_from": "the Materials Project"}], "energy_above_that_mixture_meV_per_atom": 33}, "notes_on_the_results": {"notes": ["Through its 6 O, Li1 shares edges with 6 Li, 4 Ga and 2 V, and corners with 2 Ga and 4 V. Through its 6 O, Li2 shares edges with 6 Li, 3 Ga and 3 V, and corners with 3 Ga and 3 V. Through its 6 O, Li3 shares edges with 6 Li, 2 Ga and 4 V, and corners with 4 Ga and 2 V. Through its 6 O, each Ga shares edges with 6 Li, 2 Ga and 4 V, and corners with 6 Li. Through its 6 O, each V shares edges with 6 Li, 4 Ga and 2 V, and corners with 6 Li.", "No other structure of this formula was found to lie lower.", "Occupations of the d shells' natural orbitals, out of 1 for each spin, with U = 1 eV on V: V1, majority 0.99, 0.98, 0.28, 0.23, 0.17 and minority 0.23, 0.21, 0.11, 0.07 × 2; V2, majority 0.99, 0.97, 0.26, 0.25, 0.14 and minority 0.23, 0.22, 0.10, 0.08, 0.07.", "The electrons with a U may settle in several states, and this is the lowest that a search found in this cell."]}, "run_times": {"relaxation_and_ground_state": ["The learned potential PET-OMat, first guess at the structure, which DFT may not use (24 atoms): 11 s on 4 vCPUs (AMD EPYC).", "r²SCAN+U single point, 31 runs (spin-polarised): from 6 s (24 atoms, 36 k-points, light settings) to 1.7 min (48 atoms, 144 k-points) on 16 vCPUs (Intel Xeon), summing to 12 min.", "r²SCAN+U single point (24 atoms, 36 k-points, light settings): 20 s on 4 vCPUs (Intel Xeon).", "r²SCAN+U search for the lowest filling of the orbitals (24 atoms, 12 k-points, spin-polarised, light settings): 2.1 min on 4 vCPUs (Intel Xeon).", "r²SCAN+U search for the lowest filling of the orbitals (48 atoms, 8 k-points, spin-polarised, light settings): 23 s on 16 vCPUs (Intel Xeon).", "r²SCAN+U relaxation, 2 runs (spin-polarised): 30 s (24 atoms, 48 k-points, 7 steps) and 40 s (48 atoms, 3×3×3 k-mesh, 8 steps) on 16 vCPUs (Intel Xeon).", "r²SCAN+U single point with band energies, 3 runs (48 atoms, 144 k-points, spin-polarised): from 78 s (bands at 15 k-points) to 2.9 min (bands at 68 k-points) on 16 vCPUs (Intel Xeon), summing to 6.4 min.", "Together these used 5.6 vCPU-hours."]}}